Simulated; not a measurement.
{"series": "Core levels of the products of the adsorption of the hydrides of C, N, O and F on AlN(0001), with OH on three in four of the top Al atoms and H₂O on the rest", "what_changes": "the element", "about": "These values are gathered from the members' own records, and the series may have further members that aren't given here. A pair of members is compared in the methods that have both. The methods disagree on it if two put it in opposite orders, each by more than any stated margin, and it's otherwise too close to tell if one is within that margin. Signs are counted likewise. A percentage is null where the mean size is within the margin. Agreement between methods doesn't show that they're right.", "quantities": [{"quantity": "shift of the named atom's line from the free molecule's, in eV", "methods_and_checks": ["Plane-wave PAW DFT in VASP 6.6.1, as the difference of total energies with and without a core hole, corrected on a surface for the hole's periodic images. Each functional takes the same structure, which r²SCAN+rVV10 in our DFT code relaxed, mostly from a learned potential's proposal. Each element's binding energies are tied to one measured line, so the functionals' agreement on their size shows little, and it's their changes between members that test them. The runs have a frozen core, and on our test molecules r²SCAN's 2p shifts of Al, Si, P and S were on average 6 to 7% larger than all-electron PySCF's, by up to 0.6 eV, and some metals' were off by as large a share or more. A small shift whose initial- and final-state parts nearly cancel can be off by a larger one. A member with unlike atoms of an element gives the sort that its note names. Unless the quantity names an element, that atom can be of another element from one member to the next, as the one that binds comes first. Outside metals each face has its own zero, its vacuum level, so a change of binding energy between faces includes that of their potentials, and spectra wouldn't show it as it stands. Members can differ in their site and coverage, and their own records have the known errors."], "members": [{"member": "NH3", "note": "1s of N in NH4 (which has no bond to the surface), bonded to 4 H; counted from free NH3's N bonded to 3 H; its own record has a doubt; its sort is unchecked against measurements", "r²SCAN": 0.5, "HSE06": 0.59, "PBEsol": 0.33}, {"member": "HF", "note": "1s of F (which has no bond to the surface); counted from free HF's F bonded to H; its own record has a doubt; its sort is unchecked against measurements", "r²SCAN": -5.08, "HSE06": -5.19, "PBEsol": -5.01}], "agreement": {"margin": 0.1, "all methods": {"on_each_member's_sign": {"agree": 2, "disagree": 0}, "on_each_pair's_order": {"agree": 1, "disagree": 0}}, "HSE06 against r²SCAN": {"on_each_member's_sign": {"agree": 2, "disagree": 0}, "on_each_pair's_order": {"agree": 1, "disagree": 0}, "mean_difference": -0.01, "mean_absolute_difference_as_percent_of_the_mean_size": 3.6, "mean_absolute_difference_in_changes_between_members_as_percent_of_their_mean_size": 3.6}, "PBEsol against r²SCAN": {"on_each_member's_sign": {"agree": 2, "disagree": 0}, "on_each_pair's_order": {"agree": 1, "disagree": 0}, "mean_difference": -0.05, "mean_absolute_difference_as_percent_of_the_mean_size": 4.3, "mean_absolute_difference_in_changes_between_members_as_percent_of_their_mean_size": 4.3}}}]}